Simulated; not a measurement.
{"formula": "Ca2Ga3Si", "space_group": "Cm", "property": "relaxed structure and formation energy", "method": {"name": "r²SCAN", "program": "dft", "known_error": "On alloys and other crystals with few anions or none in our tests, it missed measured formation enthalpies by 0.05 eV per atom and volumes by 1.5% on average. Its competing phases and elements may have used any of our builds. Put on one zero, their energies agreed within 0.13 meV per atom in nine of ten, but about one magnetic run in fifty ended in another state."}, "notes": ["A learned potential took the relaxation's first steps, and DFT finished it. No distortion of lower symmetry was looked for, except any that an order of spins or orbitals brings, so the crystal may be unstable against one.", "The hull is built from a list of measured and predicted phases of these elements, in the same method. Most of those were relaxed by a learned potential and then loosely by DFT, which in a few left the potential's cell as it was.", "The states at the Fermi level are averaged over about 0.1 eV.", "A label such as Ca1 counts that element's sites, in the structure's order.", "The formation energy is relative to fcc Ca, α-Ga and diamond Si."], "structure": {"cell": {"a": 10.808, "b": 4.27, "c": 7.074, "beta": 130.17}, "sites": [["Ca", "2a", 0, 0, 0], ["Ca", "2a", 0.1255, 0, 0.6194], ["Ga", "2a", 0.3903, 0, 0.2201], ["Ga", "2a", 0.7184, 0, 0.0158], ["Ga", "2a", 0.7322, 0, 0.4029], ["Si", "2a", 0.4104, 0, 0.609]], "relaxed_in": "r²SCAN", "before_relaxation": {"source": "a calculated one from the Alexandria database", "space_group": "Cm", "cell": {"a": 10.767, "b": 4.351, "c": 7.118, "beta": 130.24}, "sites": [["Ca", "2a", 0, 0, 0], ["Ca", "2a", 0.1218, 0, 0.6207], ["Ga", "2a", 0.393, 0, 0.224], ["Ga", "2a", 0.7178, 0, 0.0156], ["Ga", "2a", 0.7272, 0, 0.4032], ["Si", "2a", 0.4057, 0, 0.6082]]}}, "values": {"formation_energy_eV_per_atom": -0.487, "energy_above_hull_meV_per_atom": 89, "cohesive_energy_eV_per_atom": 3.38, "band_gap_eV": 0.0, "states_at_fermi_level_per_eV_per_atom": 0.34, "unenhanced_sommerfeld_coefficient_mJ_per_K2_per_mol_of_atoms": 0.8, "density_g_per_cm3": 4.23, "volume_Å3_per_atom": 20.79, "magnetic_order": "none", "dimensions_of_bonding": 3, "is_polar": true, "nearest_neighbours_Å": {"Ga–Ga": 2.58, "Ga–Si": 2.6, "Ca–Si": 3.11, "Ca–Ga": 3.12}, "neighbours": {"Ca1": "2 Si at 3.11 Å, 9 Ga at 3.12 to 3.43 Å and 4 Ca (1 at 3.66, 1 at 3.72 and 2 at 3.76 Å) [1 more Si at 3.69 Å]", "Ca2": "9 Ga at 3.12 to 3.65 Å, 3 Si (2 at 3.12 and 1 at 3.13 Å) and 4 Ca (1 at 3.66, 1 at 3.72 and 2 at 3.76 Å)", "Ga1": "3 Ga (2 at 2.58 and 1 at 3.03 Å), 1 Si at 2.62 Å and 6 Ca at 3.12 to 3.43 Å", "Ga2": "3 Ga (2 at 2.58 and 1 at 2.64 Å), 1 Si at 2.65 Å and 5 Ca (1 at 3.12 and 4 at 3.13 Å)", "Ga3": "2 Si at 2.60 Å, 2 Ga at 2.64 and 3.03 Å and 6 Ca at 3.12 to 3.47 Å [2 more Ga at 3.46 Å]", "Si": "4 Ga (2 at 2.60, 1 at 2.62 and 1 at 2.65 Å) and 5 Ca (2 at 3.11, 2 at 3.12 and 1 at 3.13 Å) [1 more Ca at 3.69 Å]"}, "lowest_mixture_of_other_formulas": [{"formula": "Ca3Ga4Si2", "space_group": "C2/m", "share_of_atoms": 0.75, "formation_energy_eV_per_atom": -0.568, "structure_is_from": "Alexandria"}, {"formula": "CaGa2", "space_group": "P6_3/mmc", "share_of_atoms": 0.25, "formation_energy_eV_per_atom": -0.601, "structure_is_from": "the Materials Project"}], "energy_above_that_mixture_meV_per_atom": 89}, "notes_on_the_results": {"notes": ["Another structure of this formula, one from Alexandria in space group Pmm2, lies 89 meV per atom below the crystal. That structure has a formation energy of −0.576 eV per atom and 22.1 Å³ per atom, and is listed with 6 atoms in its primitive cell. On its own mesh of k-points, that structure's gap is zero in r²SCAN.", "No lower state came from starting with parallel or opposed spins."]}, "run_times": {"relaxation_and_ground_state": ["The learned potential PET-MAD, first guess at the structure, which DFT may not use (6 atoms): 18 s on 4 vCPUs (AMD EPYC).", "r²SCAN single point, 7 runs (6 atoms): from 11 s (320 k-points, light settings) to 52 s (720 k-points) on 4 vCPUs (Intel Xeon), summing to 3.2 min.", "r²SCAN single point, 4 runs (12 atoms, spin-polarised, light settings): from 9 s to 13 s (both of those: 144 k-points) on 16 vCPUs, summing to 42 s.", "r²SCAN relaxation (6 atoms, 360 k-points, 7 steps): 11 s on 16 vCPUs (AMD EPYC).", "r²SCAN single point with band energies (6 atoms, 360 k-points, bands at 451 k-points): 8 s on 16 vCPUs (AMD EPYC).", "Together these used 30 vCPU-minutes."]}}